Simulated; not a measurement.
{"formula": "C15H14N2O3", "space_group": "C2/c", "property": "effective masses", "method": {"name": "r²SCAN+rVV10 without spin–orbit coupling or phonons, as the bare bands' conductivity masses, averaged over each edge's carriers at 300 K", "program": "The DFT code and BoltzTraP2 26.3.1"}, "notes": ["A carrier's mass is the harmonic mean over directions.", "The distance to the next band is the least at one k-point, among the states within 0.1 eV of the edge.", "Values are capped at 50 mₑ. A heavier mass is only rough, and the interpolation's noise can make it far too light.", "Coordinates of k are in the reciprocal axes of the conventional cell.", "The remaining notes are on the crystal's structure and ground state.", "In a crystal of molecules, the gap in r²SCAN+rVV10 was typically 35 to 45% narrower than by G₀W₀ in our tests."], "caution": "Some of these results are doubtful; see the notes after them.", "structure": {"cell": {"a": 15.918, "b": 8.754, "c": 9.348, "beta": 102.86}, "sites": [["C", "4e", 0, 0.1263, 0.25], ["C", "8f", 0.0288, 0.3944, 0.7039], ["C", "8f", 0.0305, 0.1232, 0.7064], ["C", "8f", 0.0599, 0.2582, 0.6579], ["C", "8f", 0.1145, 0.0801, 0.1118], ["C", "8f", 0.1581, 0.229, 0.1543], ["C", "8f", 0.1721, 0.3165, 0.045], ["C", "8f", 0.1913, 0.2664, 0.3134], ["H", "8f", 0.0501, 0.5023, 0.6679], ["H", "8f", 0.105, 0.2572, 0.587], ["H", "8f", 0.1394, 0.2987, 0.3662], ["H", "8f", 0.1482, 0.2846, 0.9316], ["H", "8f", 0.2075, 0.4229, 0.0669], ["H", "8f", 0.224, 0.1685, 0.3738], ["H", "8f", 0.2368, 0.3611, 0.3242], ["O", "4e", 0, 0.2641, 0.25], ["O", "8f", 0.1337, -0.0039, 0.0203], ["N", "8f", 0.0521, 0.03, 0.187]], "relaxed_in": "r²SCAN+rVV10", "starting_structure": "a measured one from the Crystallography Open Database"}, "values": {"electron_mass_mₑ": 2.7, "electron_masses_by_direction_mₑ": {"at 12° from [10−1]": 1.4, "at 18° from [101]": 3.4, "along b": 7.7}, "electron_density_of_states_mass_mₑ": 3.8, "effective_density_of_conduction_states_at_300_K_per_cm3": 1.9e+20, "conduction_bottom_at": "Γ", "distance_to_the_next_conduction_band_eV": 0.21, "hole_mass_mₑ": 8.3, "hole_masses_by_direction_mₑ": {"along b": 2.9, "along c": "over 50", "normal to the bc plane": "over 50"}, "hole_density_of_states_mass_mₑ": 16, "effective_density_of_valence_states_at_300_K_per_cm3": 1.6e+21, "valence_top_at": "zone-boundary point k = (1, 0, 0)", "distance_to_the_next_valence_band_eV": 0.0}, "ground_state": {"method": "r²SCAN+rVV10", "program": "dft", "energy_above_hull_meV_per_atom": 224, "magnetic_order": "none"}, "notes_on_the_results": {"notes": ["The valence band comes within 0.02 eV of its top at Γ too.", "Holes, whose edge lies at the zone-boundary point k = (1, 0, 0): 2.88 mₑ along b, 76 along c and 490 normal to the bc plane, with a harmonic mean of 8.28. Their band comes within 0.02 eV of that edge at Γ, where the gap counts as direct. Their density-of-states mass, with all bands and valleys, is 15.6 mₑ. At the edge's own wavevector, the next band lies 0.01 eV lower. Among the states within 0.1 eV of the edge, that vertical distance falls to zero.", "The remaining notes are on the crystal's structure and ground state.", "Its volume ends 8% smaller than in the measured structure from which it began. The calculation leaves out thermal and zero-point expansion."], "on_the_method": {"known_error": "We have no test on crystals of molecules or on bands as narrow as its holes', whose masses depend strongly on the functional, and whose real carriers often hop as small polarons."}}, "run_times": {"this_property": ["r²SCAN+rVV10 single point with band energies, 7 runs (68 atoms, 18 k-points): from 5 s (bands at 2 k-points) to 2.0 min (bands at 320 k-points) on 16 vCPUs, summing to 4.8 min.", "BoltzTraP2, band interpolation and Boltzmann transport (68 atoms, 7 bands, 518 irreducible k-points): 21 s on 4 vCPUs (AMD EPYC).", "Together these used 78 vCPU-minutes."]}}